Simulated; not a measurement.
{"formula": "C7H10O5", "space_group": "P2_1", "property": "Bader charges", "method": {"name": "r²SCAN+rVV10, with Bader's analysis of the density", "program": "our DFT code", "known_error": "In our tests on over 100 crystals, our DFT code's and VASP's mean charges of an element differed by 0.01 e in the median, and by about 0.3 e at most, in perchlorates, where our DFT code's match a calculation with all the electrons."}, "notes": ["Sites are numbered by element in the order of the structure's list, and are given only where an element's atoms differ by 0.05 e or more.", "A Bader charge is not an oxidation state: in a salt it's usually smaller, and in an alloy it also counts how the atoms share the space.", "Our own script averages the atoms' charges, and gives any maximum of the density on a bond between two like atoms of a non-metal or metalloid to those atoms.", "The remaining notes are on the crystal's structure and ground state.", "In a crystal of molecules, the gap in r²SCAN+rVV10 was typically 35 to 45% narrower than by G₀W₀ in our tests."], "structure": {"cell": {"a": 5.051, "b": 13.846, "c": 5.662, "beta": 117.93}, "sites": [["C", "2a", 0.0041, 0, 0.4096], ["C", "2a", 0.008, 0.8319, 0.3956], ["C", "2a", 0.034, 0.4728, 0.8655], ["C", "2a", 0.1671, 0.371, 0.8915], ["C", "2a", 0.1568, 0.7603, 0.0909], ["C", "2a", 0.2224, 0.0806, 0.5414], ["C", "2a", 0.2557, 0.7722, 0.3844], ["H", "2a", 0.1289, 0.2883, 0.5431], ["H", "2a", 0.1501, 0.1436, 0.4084], ["H", "2a", 0.1839, 0.522, 0.0218], ["H", "2a", 0.2153, 0.5183, 0.6053], ["H", "2a", 0.2422, 1.0073, 0.9969], ["H", "2a", 0.2908, 0.7017, 0.4799], ["H", "2a", 0.4094, 0.3725, 0.9731], ["H", "2a", 0.4034, 0.1456, 0.8858], ["H", "2a", 0.4437, 0.0579, 0.5722], ["H", "2a", 0.4669, 0.8119, 0.4773], ["O", "2a", 0.0968, 0.3089, 0.0573], ["O", "2a", 0.1175, 0.9137, 0.5669], ["O", "2a", 0.2301, 0.103, 0.7909], ["O", "2a", 0.2487, 0.967, 0.1421], ["O", "2a", 0.2733, 0.7134, -0.0173]], "relaxed_in": "r²SCAN+rVV10", "starting_structure": "a measured one from the Crystallography Open Database"}, "values": {"mean_charges_e": {"C": 0.59, "H": 0.18, "O": -1.17}, "charges_of_unlike_sites_e": {"C1": 0.47, "C2": 0.53, "C3": 0.55, "C4": 0.43, "C5": 1.64, "C6": 0.5, "C7": -0.02, "H1": 0.04, "H2": 0.04, "H3": 0.05, "H4": 0.04, "H5": 0.63, "H6": 0.08, "H7": 0.11, "H8": 0.63, "H9": 0.03, "H10": 0.1, "O1": -1.14, "O2": -1.09, "O3": -1.19, "O4": -1.19, "O5": -1.26}, "mean_basin_volumes_Å3": {"C": 6.6, "H": 5.1, "O": 15.0}}, "ground_state": {"method": "r²SCAN+rVV10", "program": "our DFT code", "energy_above_hull_meV_per_atom": 227, "magnetic_order": "none"}, "notes_on_the_results": {"notes": ["The remaining notes are on the crystal's structure and ground state.", "Its volume ends 8% smaller than in the measured structure from which it began. The calculation leaves out thermal and zero-point expansion."]}, "run_times": {"this_property": ["Our DFT code, r²SCAN+rVV10 single point with Bader charges (44 atoms, 120 k-points): 24 s on 16 vCPUs (AMD EPYC)."]}}